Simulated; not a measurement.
{"formula": "ZnIr2Te4", "space_group": "Fd-3m", "property": "lattice thermal conductivity", "of": {"temperature_K": 300}, "method": {"name": "the phonons' Boltzmann equation with three-phonon, four-phonon and isotope scattering, and wave-like tunnelling between branches, on forces from r²SCAN+rVV10", "program": "The DFT code, phono3py 4.13 and FourPhonon 1.3, with our own scripts for the force constants", "known_error": "In our test of r²SCAN near 300 K on 44 crystals that are bonded in three dimensions, it lay typically 13% above single crystals' measured values and 50% above polycrystals', and one in ten was off by a factor of 2."}, "notes": ["The conductivity is a mean over directions, for the perfect lattice as it is at 0 K, whether or not that survives to this temperature.", "The force constants were fitted to the forces in 44 randomly displaced supercells, with Born charges found by perturbation theory with r²SCAN.", "The strongest bonds set the cubic forces' share, which says little of a loosely held atom.", "The carriers' medians are weighted by the heat that each mode carries, and that of the free path needn't be the product of the other two. These medians follow whichever modes still carry the heat, so more scattering can raise them.", "Branches are counted from the lowest at each wavevector.", "The phonons' mesh has 729 wavevectors, and a listed mode's share of the heat is that of all its equivalent wavevectors together. The modes nearest Γ also stand for the longer waves that the mesh misses, so their shares, and those of the lowest frequencies, depend on the mesh.", "Tunnelling between branches is in the conductivity, and is left out of the shares of the heat and of the medians.", "The crystal is taken as perfectly ordered, and any mixing of its elements on one kind of site, as in a solid solution, would usually lower the conductivity, and greatly if their masses differ widely.", "Wavevectors q are in the reciprocal axes of the conventional cell.", "The values leave out spin–orbit coupling.", "The remaining notes are on the crystal's structure and ground state.", "Without spin–orbit coupling, a narrow gap in r²SCAN+rVV10 of a compound of Sb, Te, Hg or Tl can be too wide as well as too narrow.", "With spin–orbit coupling a gap in r²SCAN+rVV10 is usually too narrow, so it needn't be nearer the real one than the gap without."], "structure": {"origin_choice": 2, "cell": {"a": 11.193}, "sites": [["Zn", "8a", 0.125, 0.125, 0.125], ["Ir", "16d", 0.5, 0.5, 0.5], ["Te", "32e", 0.2634, 0.2634, 0.2634]], "relaxed_in": "r²SCAN+rVV10", "starting_structure": "a calculated one from the Open Quantum Materials Database"}, "values": {"conductivity_W_per_m_K": 13, "isotopically_pure_conductivity_W_per_m_K": 14, "conductivity_in_100_nm_grains_W_per_m_K": 5.1, "frequency_below_which_heat_is_carried_in_100_nm_grains_cm-1": {"50%": 54, "90%": 136}, "percent_of_heat_by_the_lowest_three_branches_in_100_nm_grains": 62, "lattice_thermal_diffusivity_mm2_per_s": 8.3, "isochoric_heat_capacity_MJ_per_m3_K": 1.58, "heat_carriers": {"median_free_path_nm": 190, "median_speed_km_per_s": 2.0, "median_lifetime_ps": 83, "percent_of_heat_capacity_that_carries_half_the_heat": 1.0}, "frequency_below_which_heat_is_carried_cm-1": {"50%": 36, "90%": 98}, "percent_of_heat_by_frequency_cm-1": {"0 to 20": 18, "20 to 40": 39, "40 to 60": 25, "60 to 80": 5, "80 to 100": 3, "100 to 120": 2, "120 to 140": 3, "over 140": 4}, "percent_of_heat_by_branch": {"1": 31, "2": 33, "3": 19, "4": 1, "5": 2, "6": 2, "7 to 42": 12}, "modes_that_carry_the_most_heat": [{"branch": 3, "at": "q = (1/9, 1/9, 1/9)", "equivalent_wavevectors": 8, "frequency_cm-1": 23, "speed_km_per_s": 4.0, "lifetime_ps": 220, "percent_of_heat": 6.1}, {"branch": 1, "at": "q = (1/9, 1/9, 1/9)", "equivalent_wavevectors": 8, "frequency_cm-1": 11, "speed_km_per_s": 2.0, "lifetime_ps": 630, "percent_of_heat": 4.5}, {"branch": 2, "at": "q = (1/9, 1/9, 1/9)", "equivalent_wavevectors": 8, "frequency_cm-1": 11, "speed_km_per_s": 2.0, "lifetime_ps": 630, "percent_of_heat": 4.5}, {"branch": 1, "at": "q = (1/3, 1/9, 1/9)", "equivalent_wavevectors": 24, "frequency_cm-1": 23, "speed_km_per_s": 2.2, "lifetime_ps": 170, "percent_of_heat": 3.2}, {"branch": 2, "at": "q = (2/9, 0, 0)", "equivalent_wavevectors": 6, "frequency_cm-1": 15, "speed_km_per_s": 2.2, "lifetime_ps": 510, "percent_of_heat": 3.1}, {"branch": 1, "at": "q = (2/9, 0, 0)", "equivalent_wavevectors": 6, "frequency_cm-1": 15, "speed_km_per_s": 2.2, "lifetime_ps": 510, "percent_of_heat": 3.1}, {"branch": 2, "at": "q = (1/3, 1/9, 1/9)", "equivalent_wavevectors": 24, "frequency_cm-1": 23, "speed_km_per_s": 2.0, "lifetime_ps": 180, "percent_of_heat": 2.9}, {"branch": 3, "at": "q = (2/9, 0, 0)", "equivalent_wavevectors": 6, "frequency_cm-1": 25, "speed_km_per_s": 3.7, "lifetime_ps": 170, "percent_of_heat": 2.9}], "heat_capacity_weighted_anharmonic_linewidth_percent_of_frequency": 0.43, "cubic_forces_at_classical_thermal_displacements_percent_of_harmonic": 15, "four_phonon_percent_of_heat_carrying_phonons_scattering": 5, "tunnelling_percent_of_conductivity": 1}, "ground_state": {"method": "r²SCAN+rVV10", "program": "dft", "energy_above_hull_meV_per_atom": 48, "magnetic_order": "none"}, "notes_on_the_results": {"notes": ["The conductivity would be 5% higher without four-phonon scattering, and 1% lower in the relaxation-time approximation.", "Our own correction for the longest sound waves, which phono3py's mesh samples poorly, gives 12% of the conductivity.", "The grains' walls are taken to scatter every phonon. The conductivity in grains includes 0.18 W/(m K) of tunnelling, which was calculated again with the walls' scattering added to the modes' widths.", "By the fitted force constants, the lowest optical mode at Γ is 70 cm⁻¹, with 53% of its kinetic energy on Ir and 47% on Te; and the lowest mode of the waves that double the cell, at L, is 42 cm⁻¹, moving the atoms mostly across the wavevector, with 54% of its kinetic energy on Te and 42% on Ir. A mode can be low because its atoms are heavy, so these shares needn't show which atom is held most loosely.", "A separate calculation of its harmonic spectrum, by frozen waves, found no imaginary mode at its own wavevectors."]}, "run_times": {"this_property": ["Drawing of randomly displaced supercells: 1 s on 4 vCPUs (AMD EPYC).", "r²SCAN+rVV10 single point, 48 runs: from 8 s (42 atoms, 4 k-points) to 55 s (70 atoms, 12 k-points) on 16 vCPUs (AMD EPYC), summing to 17 min.", "r²SCAN DFPT permittivity and Born charges with their ground state (14 atoms, 4×4×4 k-mesh, 6×6×6 k-mesh for the density and further k-points of its own for the field's response): 52 s on 16 vCPUs (AMD EPYC).", "phono3py and FourPhonon, phonon Boltzmann transport with three-phonon scattering and randomly sampled four-phonon processes, after a fit of force constants to given forces (14 atoms, 729 three-phonon q-points): 1.7 min on 16 vCPUs (AMD EPYC).", "Together these used 5.1 vCPU-hours."]}}